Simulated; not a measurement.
{"formula": "PdSe2", "space_group": "Pbca", "property": "the electronic and static permittivities, Born charges and optical vibrations at Γ", "method": {"name": "the dielectric response, starting from the crystal as relaxed in r²SCANh", "program": "our DFT code", "as_run": ["Our DFT code calculated the response to a field and the vibrations at Γ by perturbation theory in r²SCANh, for the relaxed crystal. The force constants come from a coarser k-mesh than usual, and are corrected by the change that r²SCAN shows between the two."], "in_general": "Perturbation theory gives the electronic permittivity and, except in most magnets, the Born charges. Where it can't take the ground state's functional, another stands in. Harmonic vibrations give the ions' part. Against measurements, r²SCAN's electronic permittivity was typically 5% off (HSE06's 2%), at worst 31% high or 66% low, and the top frequency 3%. Across 120 crystals, r²SCAN's static permittivity was typically 4% off below 20, and 21% above. Our DFT code gives the electrons' response and force constants. A repeat uses VASP. Our own scripts take slopes where runs give only forces or Berry phases, impose symmetry and sum rules, find the modes, and apply Gonze and Lee's formulas."}, "notes": ["Our DFT code calculated the response to a field and the vibrations at Γ by perturbation theory in r²SCANh, for the relaxed crystal. The force constants come from a coarser k-mesh than usual, and are corrected by the change that r²SCAN shows between the two."], "caution": "Some of these results are doubtful; see the notes after them.", "values": {"electronic_permittivity": null, "static_permittivity": null, "refractive_index": null, "birefringence": null, "lowest_optical_vibration_at_Γ_in_cm⁻¹": null, "highest_vibration_at_Γ_without_the_longitudinal_shift_in_cm⁻¹": null, "highest_vibration_at_Γ_with_the_longitudinal_shift_in_cm⁻¹": null}, "structure": {"cell": {"a": 5.73, "b": 5.876, "c": 8.293}, "sites": [["Pd", "4a", 0, 0, 0], ["Se", "8c", 0.1106, 0.1185, 0.4127]], "relaxed_in": "r²SCANh", "starting_structure": "a measured one from the Crystallography Open Database"}, "notes_on_the_results": {"notes": ["This tool's values are printed only as calculated, and are too unsure to count as results. The response to a field didn't converge with the k-points of our usual mesh, and a run on a finer one gave no result.", "Electronic permittivity ε∞, with the ions held: 12.81 along a, 12.75 along b and 5.75 along c, with a mean of 10.44. Well below the gap and above the vibrations, the mean gives a refractive index of 3.231, and the birefringence is 1.180. Light that passes straight through the layers has indices of 3.571 and 3.579, which differ by 0.008.", "Born charges in e, as means over directions: Pd −0.44 (principal values −0.83, −0.63 and +0.16), Se +0.22 (principal values −0.50, −0.04 and +1.19).", "Static permittivity, with the ions free and the cell held: 13.7 along a, 13.8 along b and 5.81 along c, with a mean of 11.1. For a field straight across the layers it is 5.81. Of the 0.68 that the ions add to the mean, 0.28 comes from the vibration at 124 cm⁻¹ (kinetic energy 58% Se and 42% Pd), 0.17 from that at 139 cm⁻¹ (55% Se and 45% Pd) and 0.10 from that at 103 cm⁻¹ (97% Se). The polar vibrations' mean frequency, weighted by what each adds and taken over inverse squares, is 128 cm⁻¹. That leaves out those under 103 cm⁻¹, which together add only 0.02.", "Optical vibrations at Γ, without the longitudinal shift, run from 16 to 278 cm⁻¹, and number 33. The lowest one's kinetic energy is 59% Se and 41% Pd, and the highest one's 100% Se. With the field that a long polar wave brings, the polar vibrations reach 258 cm⁻¹ at most, so the highest frequency is still the 278 of one that isn't polar.", "The lowest frequency is too near zero to tell whether the crystal would distort, since for such a vibration a real one under 20 cm⁻¹ can't be told from an imaginary one."], "on_the_method": {"caveats": ["This tool's values are printed only as calculated, and are too unsure to count as results.", "The lowest frequency is too near zero to tell whether the crystal would distort, since for such a vibration a real one under 20 cm⁻¹ can't be told from an imaginary one."]}}, "run_times": {"this_calculation": ["Our DFT code, r²SCANh DFPT Γ-point phonons with their ground state (12 atoms, 18 k-points): 10 min on 16 vCPUs (Intel Xeon).", "Our DFT code, r²SCAN DFPT Γ-point phonons with their ground state, 2 runs (12 atoms): 1.8 min (18 k-points) and 9.1 min (90 k-points) on 16 vCPUs (Intel Xeon).", "Our DFT code, r²SCANh single point (12 atoms, 36 k-points): 71 s on 16 vCPUs (Intel Xeon).", "Our DFT code, r²SCANh DFPT permittivity and Born charges with their ground state (12 atoms, 36 k-points): 5.6 min on 32 vCPUs (AMD EPYC).", "Our DFT code, r²SCAN DFPT permittivity and Born charges with their ground state, 2 runs (12 atoms): 77 s (36 k-points) and 12 min (90 k-points, 800-point k-mesh for the field's response in a reduced basis) on 16 vCPUs.", "Our DFT code, r²SCANh DFPT permittivity and Born charges with their ground state, unfinished (12 atoms, 108 k-points): 10 h on 32 vCPUs (Intel Xeon).", "Together these used 333 vCPU-hours."]}}